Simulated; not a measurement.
{"material": "C2/m NbTe₂(20-1) on P4₂/mnm RuO₂(100)", "family": "joints between two conductors", "design": {"substrate": "RuO2", "film": "NbTe2", "fit": 1}, "method": "One abrupt interface between two stoichiometric slabs in vacuum, at 0 K, with the film strained to the substrate. Each crystal was relaxed beforehand in r²SCAN+rVV10 in VASP. The learned potential PET-MAD ranked its faces and endings, and with D3 chose the arrangement, and but for a ferromagnet set the film's thinning and inner displacements and each slab's far face, which DFT holds as they are. r²SCAN+rVV10 in our DFT code (PAW, 480 eV, dipole correction) relaxed up to 6 Å on each side of the interface, and the same atoms of each slab alone, for up to three pairs of endings. The values are those of the pair with the highest work of separation less what its two cuts cost in the potential.", "check_against_measurements": {"summary": "The works were compared with published values for 30 pairs. The 6 pairs of solid elements, whose values rest on estimated surface energies, were 0.27 J/m² off (root mean square), but the 24 of a metal on a carbide, nitride or boride, mostly measured as liquid drops and then raised by 28% (the median by which the solid metals' calculated surface energies exceed their liquids' measured surface tensions), were 1.3 J/m² too high on average, and their differences hardly beat predicting none (1.15 against 1.26 J/m²). The work functions of 41 faces, nearly all of elements, were 0.31 eV off, and 0.11 eV too low on average. Works between other compounds, and the distance, are unchecked. About a fifth of the library was added after this comparison: most of its magnets, ordered alloys and semimetals, every crystal of over 24 atoms, and those with Pr, Nd or a noble gas.", "properties": {"work of separation": {"bar": "missed, with an error in a change of 1.18 J/m², against a bar of 0.45 and 1.44 for predicting no change", "least_change_taken_as_resolved": "1.45 J/m²"}, "contact potential": {"bar": "missed, with an error in a change of 0.41 eV, against a bar of 0.30 and 0.82 for predicting no change", "least_change_taken_as_resolved": "0.45 eV"}}}, "warnings": ["Nothing tests whether the two crystals would react, or whether this interface could be grown. Other faces, endings or oxygen contents can give very different values."], "substrate": {"formula": "RuO2", "space_group": "P4_2/mnm", "lattice_lengths_A": [4.469, 4.469, 3.11], "face": "(100)", "cells_in_the_ending": 1, "outer_planes_before_relaxing": "O, Ru at 0.9 Å, O at 1.7 Å, O at 2.2 Å", "bare_work_function_eV": 5.81}, "film": {"formula": "NbTe2", "space_group": "C2/m", "lattice_lengths_A": [14.805, 3.678, 9.427], "face": "(20-1)", "cells_in_the_ending": 1, "outer_planes_before_relaxing": "Te₂, Te at 0.6 Å, Nb₃ at 2.0 Å", "bare_work_function_eV": 4.98}, "fit": "3 cells of NbTe₂(20-1) on 8 of RuO₂(100), with [1-12] along [01-3], in 111.2 Å² and 198 atoms; the film is strained by +5.0% and −1.4% in the plane and −0.9% along its normal", "values": {"work_of_separation_J_per_m2": 0.34, "shortest_distance_across_A": 2.79, "contact_potential_eV": -0.83}, "standard_errors": {}, "definitions": {"work_of_separation_J_per_m2": "The energy to part the interface into two relaxed slabs, with the film still strained.", "shortest_distance_across_A": "The shortest distance between an atom of the substrate and one of the film.", "contact_potential_eV": "The film's work function less the substrate's, on the bare faces that join."}, "search": ["the learned potential PET-MAD, with D3's dispersion, relaxed 32 placings, and has a work of separation of 0.36 J/m² for this one", "RuO₂ ends, before relaxing and in one cell of its face, in O, Ru at 0.9 Å, O at 1.7 Å, O at 2.2 Å", "NbTe₂ ends, before relaxing and in one cell of its face, in Te₂, Te at 0.6 Å, Nb₃ at 2.0 Å"], "other_endings": [], "bonding": "shortest distance across 2.79 Å (Te–O, the film's atom first); contacts within 1.17 times their covalent radii and 0.7 Å of both atoms' shortest: none", "structure": {"cell_A": [[-9.331, -4.469, 0.0], [6.22, -8.937, 0.0], [0.0, 0.0, 40.32]], "symbols": "O Ru O O Ru O O Ru O O Ru O O Ru O O Ru O O Ru O O Ru O O Ru O O Ru O O Ru O O Ru O O Ru O O Ru O O Ru O O Ru O O Ru O O Ru O O Ru O O Ru O O Ru O O Ru O O Ru O O Ru O O Ru O O Ru O O Ru O O Ru O O Ru O O Ru O O Ru O O Ru O O Ru O O Ru O O Ru O O Ru O O Ru O O Ru O O Ru O O Ru O O Ru O O Ru O O Ru O O Ru O O Ru O O Ru O O Ru O O Ru O Te Te Te Nb Nb Nb Te Te Te Te Te Te Nb Nb Nb Te Te Te Te Te Te Nb Nb Nb Te Te Te Te Te Te Nb Nb Nb Te Te Te Te Te Te Nb Nb Nb Te Te Te Te Te Te Nb Nb Nb Te Te Te", "substrate_atoms": 144, "positions_from_the_learned_potential_A": [[-0.0, -11.82, 7.19], [-4.67, -2.31, 8.12], [0.0, -10.27, 8.97], [-4.67, -3.6, 9.49], [-6.22, -4.46, 10.36], [1.56, -9.8, 11.23], [-6.22, -3.1, 11.74], [-4.67, -2.23, 12.6], [-0.0, -10.3, 13.47], [-4.67, -3.6, 13.97], [-6.22, -4.46, 14.83], [1.55, -9.79, 15.69], [-6.23, -3.1, 16.21], [1.55, -11.15, 17.06], [0.0, -10.28, 17.92], [-4.68, -3.54, 18.46], [-6.24, -4.52, 19.29], [1.6, -9.72, 20.17], [-3.11, -7.35, 7.19], [-1.56, -6.78, 8.12], [-3.11, -5.8, 8.97], [-1.55, -8.07, 9.49], [-3.11, -8.93, 10.36], [-1.55, -5.33, 11.23], [-3.11, -7.57, 11.74], [-1.56, -6.7, 12.6], [-3.11, -5.83, 13.47], [-1.56, -8.07, 13.97], [-3.11, -8.93, 14.84], [-1.55, -5.33, 15.71], [-3.1, -7.57, 16.23], [-1.55, -6.69, 17.11], [-3.11, -5.81, 17.97], [-1.55, -8.03, 18.52], [-3.11, -9.02, 19.31], [-1.55, -5.04, 20.24], [-3.11, -2.88, 7.19], [-1.56, -2.31, 8.12], [3.11, -10.27, 8.97], [-1.55, -3.6, 9.49], [-3.11, -4.46, 10.36], [-1.55, -0.86, 11.23], [-3.11, -3.1, 11.74], [-1.56, -2.23, 12.6], [3.11, -10.3, 13.47], [-1.56, -3.6, 13.97], [-3.11, -4.47, 14.84], [-1.55, -0.86, 15.68], [-3.11, -3.1, 16.2], [-1.55, -2.22, 17.05], [3.12, -10.28, 17.9], [-1.55, -3.55, 18.45], [-3.12, -4.48, 19.29], [4.68, -9.66, 20.2], [-0.0, -7.35, 7.19], [1.55, -6.78, 8.12], [0.0, -5.8, 8.97], [1.56, -8.07, 9.49], [0.0, -8.93, 10.36], [1.56, -5.33, 11.23], [0.0, -7.57, 11.74], [1.56, -6.7, 12.6], [-0.0, -5.83, 13.47], [1.56, -8.07, 13.97], [-0.0, -8.93, 14.84], [1.56, -5.33, 15.71], [-0.0, -7.57, 16.23], [1.55, -6.7, 17.1], [0.01, -5.82, 17.98], [1.56, -8.03, 18.51], [0.01, -9.04, 19.32], [1.56, -5.09, 20.28], [-0.0, -2.88, 7.19], [1.55, -2.31, 8.12], [0.0, -1.34, 8.97], [1.56, -3.6, 9.49], [0.0, -4.46, 10.36], [-7.78, -5.33, 11.23], [0.0, -3.1, 11.74], [1.56, -2.23, 12.6], [-0.0, -1.36, 13.47], [1.56, -3.6, 13.97], [0.0, -4.47, 14.84], [-7.77, -5.33, 15.69], [0.01, -3.1, 16.2], [-7.77, -6.69, 17.07], [0.0, -1.35, 17.91], [1.56, -3.55, 18.47], [0.01, -4.5, 19.31], [-7.79, -5.19, 20.19], [-3.11, -11.82, 7.19], [-1.56, -11.25, 8.12], [-3.11, -10.27, 8.97], [-1.55, -12.53, 9.49], [-3.11, -13.4, 10.36], [-1.55, -9.8, 11.23], [-3.11, -12.04, 11.74], [-1.56, -11.17, 12.6], [-3.11, -10.3, 13.47], [-1.56, -12.54, 13.97], [-3.11, -13.4, 14.83], [-1.56, -9.79, 15.69], [-3.11, -12.03, 16.22], [-1.56, -11.15, 17.07], [-3.11, -10.28, 17.93], [-1.57, -12.49, 18.48], [-0.01, -0.1, 19.29], [-1.55, -9.7, 20.2], [3.11, -7.35, 7.19], [4.66, -6.78, 8.12], [3.11, -5.8, 8.97], [4.67, -8.07, 9.49], [3.11, -8.93, 10.36], [-4.66, -9.8, 11.23], [3.11, -7.57, 11.74], [4.67, -6.7, 12.6], [3.11, -5.83, 13.47], [4.67, -8.07, 13.97], [3.11, -8.93, 14.83], [-4.67, -9.8, 15.7], [3.11, -7.57, 16.22], [-4.67, -11.16, 17.08], [3.11, -5.82, 17.95], [4.67, -8.02, 18.49], [3.12, -9.04, 19.29], [-4.69, -9.65, 20.21], [-6.22, -7.35, 7.19], [-4.67, -6.78, 8.12], [-6.22, -5.8, 8.97], [-4.67, -8.07, 9.49], [-6.22, -8.93, 10.36], [-4.66, -5.33, 11.23], [-6.22, -7.57, 11.74], [-4.67, -6.7, 12.6], [-6.22, -5.83, 13.47], [-4.67, -8.07, 13.97], [-6.22, -8.93, 14.84], [-4.66, -5.33, 15.7], [-6.21, -7.56, 16.22], [-4.66, -6.69, 17.09], [-6.22, -5.81, 17.93], [-4.66, -8.02, 18.5], [3.1, -4.54, 19.31], [-4.68, -5.08, 20.22], [-1.6, -10.18, 33.13], [-0.07, -0.16, 33.09], [2.27, -9.65, 32.6], [0.07, -11.22, 31.21], [-3.33, -11.45, 31.2], [-1.56, -1.26, 31.15], [-3.76, -2.82, 29.79], [-1.45, -12.35, 29.31], [4.26, -8.25, 29.26], [2.35, -9.7, 26.54], [-1.26, -10.1, 26.5], [-0.02, -0.2, 26.0], [-2.19, -1.73, 24.59], [-3.64, -4.83, 24.57], [-2.72, -11.25, 24.54], [4.38, -8.23, 23.13], [-3.66, -2.81, 22.6], [-1.06, -12.13, 22.57], [-3.67, -7.2, 33.13], [4.08, -6.12, 33.09], [0.19, -6.67, 32.6], [-2.0, -8.24, 31.21], [-5.41, -8.47, 31.2], [2.58, -7.22, 31.15], [0.39, -8.78, 29.79], [-3.53, -9.37, 29.31], [2.19, -5.27, 29.26], [0.33, -6.62, 26.45], [-3.33, -6.99, 26.48], [4.17, -6.17, 25.98], [2.06, -7.8, 24.64], [0.65, -10.93, 24.54], [-4.92, -8.14, 24.67], [2.27, -5.26, 23.32], [0.45, -8.75, 22.72], [-3.22, -9.19, 22.8], [-5.75, -4.22, 33.13], [2.0, -3.14, 33.09], [-1.88, -3.7, 32.6], [-4.08, -5.26, 31.21], [-7.48, -5.49, 31.2], [0.51, -4.24, 31.15], [-1.68, -5.8, 29.79], [-5.6, -6.39, 29.31], [0.11, -2.29, 29.26], [-1.87, -3.67, 26.53], [-5.48, -4.06, 26.49], [2.02, -3.11, 26.02], [-0.19, -4.56, 24.62], [-1.42, -8.06, 24.69], [-6.98, -5.11, 24.52], [0.19, -2.25, 23.08], [-1.66, -5.88, 22.84], [-5.32, -6.28, 22.71]], "relaxed_positions_A": [[-0.0, -11.82, 7.19], [-4.67, -2.31, 8.12], [0.0, -10.27, 8.97], [-4.67, -3.6, 9.49], [-6.22, -4.46, 10.36], [1.56, -9.8, 11.23], [-6.22, -3.1, 11.74], [-4.67, -2.23, 12.6], [0.0, -10.3, 13.47], [-4.67, -3.6, 13.97], [-6.22, -4.48, 14.83], [1.55, -9.81, 15.68], [-6.23, -3.1, 16.2], [1.55, -11.16, 17.05], [-0.0, -10.28, 17.9], [-4.67, -3.54, 18.44], [-6.24, -4.51, 19.28], [1.62, -9.71, 20.19], [-3.11, -7.35, 7.19], [-1.56, -6.78, 8.12], [-3.11, -5.8, 8.97], [-1.55, -8.07, 9.49], [-3.11, -8.93, 10.36], [-1.55, -5.33, 11.23], [-3.11, -7.57, 11.74], [-1.56, -6.7, 12.6], [-3.11, -5.83, 13.47], [-1.56, -8.07, 13.97], [-3.11, -8.94, 14.84], [-1.55, -5.35, 15.71], [-3.1, -7.57, 16.23], [-1.55, -6.69, 17.11], [-3.11, -5.82, 17.97], [-1.55, -8.03, 18.53], [-3.11, -9.02, 19.32], [-1.55, -5.0, 20.27], [-3.11, -2.88, 7.19], [-1.56, -2.31, 8.12], [3.11, -10.27, 8.97], [-1.55, -3.6, 9.49], [-3.11, -4.46, 10.36], [-1.55, -0.86, 11.23], [-3.11, -3.1, 11.74], [-1.56, -2.23, 12.6], [3.11, -10.3, 13.47], [-1.56, -3.6, 13.97], [-3.11, -4.48, 14.83], [-1.55, -0.87, 15.68], [-3.11, -3.1, 16.19], [-1.55, -2.22, 17.04], [3.12, -10.29, 17.89], [-1.55, -3.54, 18.44], [-3.12, -4.47, 19.3], [4.69, -9.63, 20.24], [-0.0, -7.35, 7.19], [1.55, -6.78, 8.12], [0.0, -5.8, 8.97], [1.56, -8.07, 9.49], [0.0, -8.93, 10.36], [1.56, -5.33, 11.23], [0.0, -7.57, 11.74], [1.56, -6.7, 12.6], [0.0, -5.83, 13.47], [1.56, -8.07, 13.97], [-0.0, -8.94, 14.83], [1.55, -5.35, 15.71], [-0.0, -7.58, 16.23], [1.55, -6.7, 17.1], [0.0, -5.82, 17.97], [1.56, -8.02, 18.52], [0.02, -9.04, 19.31], [1.56, -5.05, 20.3], [-0.0, -2.88, 7.19], [1.55, -2.31, 8.12], [0.0, -1.34, 8.97], [1.56, -3.6, 9.49], [0.0, -4.46, 10.36], [-7.78, -5.33, 11.23], [0.0, -3.1, 11.74], [1.56, -2.23, 12.6], [0.0, -1.36, 13.47], [1.56, -3.6, 13.97], [0.0, -4.48, 14.84], [-7.77, -5.34, 15.69], [0.01, -3.1, 16.19], [-7.77, -6.69, 17.06], [0.0, -1.35, 17.9], [1.56, -3.54, 18.47], [0.01, -4.49, 19.31], [-7.79, -5.16, 20.22], [-3.11, -11.82, 7.19], [-1.56, -11.25, 8.12], [-3.11, -10.27, 8.97], [-1.55, -12.53, 9.49], [-3.11, -13.4, 10.36], [-1.55, -9.8, 11.23], [-3.11, -12.04, 11.74], [-1.56, -11.17, 12.6], [-3.11, -10.3, 13.47], [-1.56, -12.54, 13.97], [-3.11, -13.41, 14.83], [-1.56, -9.81, 15.69], [-3.11, -12.04, 16.21], [-1.56, -11.15, 17.06], [-3.11, -10.28, 17.92], [-1.56, -12.48, 18.47], [-0.0, -0.09, 19.28], [-1.53, -9.7, 20.21], [3.11, -7.35, 7.19], [4.66, -6.78, 8.12], [3.11, -5.8, 8.97], [4.67, -8.07, 9.49], [3.11, -8.93, 10.36], [-4.66, -9.8, 11.23], [3.11, -7.57, 11.74], [4.67, -6.7, 12.6], [3.11, -5.83, 13.47], [4.67, -8.07, 13.97], [3.11, -8.94, 14.83], [-4.67, -9.81, 15.69], [3.11, -7.57, 16.22], [-4.67, -11.16, 17.08], [3.11, -5.82, 17.94], [4.67, -8.01, 18.5], [3.14, -9.04, 19.28], [-4.71, -9.64, 20.24], [-6.22, -7.35, 7.19], [-4.67, -6.78, 8.12], [-6.22, -5.8, 8.97], [-4.67, -8.07, 9.49], [-6.22, -8.93, 10.36], [-4.66, -5.33, 11.23], [-6.22, -7.57, 11.74], [-4.67, -6.7, 12.6], [-6.22, -5.83, 13.47], [-4.67, -8.07, 13.97], [-6.22, -8.95, 14.84], [-4.66, -5.34, 15.7], [-6.21, -7.57, 16.21], [-4.66, -6.69, 17.09], [-6.22, -5.82, 17.93], [-4.66, -8.02, 18.51], [3.11, -4.53, 19.3], [-4.68, -5.05, 20.23], [-1.59, -10.11, 33.19], [-0.06, -0.08, 33.16], [2.28, -9.58, 32.67], [0.08, -11.15, 31.28], [-3.32, -11.38, 31.26], [-1.55, -1.18, 31.21], [-3.74, -2.75, 29.85], [-1.44, -12.27, 29.37], [4.27, -8.18, 29.32], [2.28, -9.63, 26.58], [-1.34, -10.07, 26.6], [-0.07, -0.11, 26.01], [-2.26, -1.67, 24.62], [-3.76, -4.62, 24.61], [-2.8, -11.1, 24.57], [4.3, -8.17, 23.2], [-3.72, -2.72, 22.59], [-1.13, -12.06, 22.6], [-3.66, -7.13, 33.19], [4.09, -6.04, 33.16], [0.2, -6.6, 32.67], [-1.99, -8.17, 31.28], [-5.4, -8.4, 31.26], [2.59, -7.14, 31.21], [0.4, -8.71, 29.85], [-3.51, -9.29, 29.37], [2.2, -5.2, 29.32], [0.22, -6.64, 26.6], [-3.35, -6.91, 26.45], [4.09, -6.09, 26.0], [1.92, -7.69, 24.69], [0.58, -10.84, 24.6], [-4.88, -8.08, 24.65], [2.24, -5.19, 23.34], [0.42, -8.69, 22.69], [-3.19, -9.08, 22.74], [-5.73, -4.15, 33.19], [2.02, -3.06, 33.16], [-1.87, -3.62, 32.67], [-4.07, -5.19, 31.28], [-7.47, -5.42, 31.26], [0.52, -4.16, 31.21], [-1.67, -5.73, 29.85], [-5.59, -6.31, 29.37], [0.12, -2.22, 29.32], [-1.91, -3.62, 26.56], [-5.55, -3.98, 26.57], [2.0, -3.06, 26.01], [-0.2, -4.65, 24.7], [-1.35, -8.12, 24.72], [-7.03, -5.04, 24.57], [0.14, -2.22, 23.17], [-1.74, -5.84, 22.92], [-5.34, -6.16, 22.72]], "largest_force_eV_per_A": 0.07}, "run_times": ["structure search with the learned potential PET-MAD and D3 (198 atoms): 424 s on 16 vCPUs (AMD EPYC).", "r²SCAN+rVV10 relaxation of a slab in our DFT code, 3 runs (54 to 198 atoms): 118 to 846 s each on 16 vCPUs (AMD EPYC, Intel Xeon).", "r²SCAN+rVV10 single point of a slab in our DFT code (198 atoms): 274 s on 60 vCPUs (AMD EPYC).", "r²SCAN+rVV10 single point of a slab in our DFT code, 2 runs (54 to 144 atoms): 94 to 187 s each on 16 vCPUs (AMD EPYC)."]}